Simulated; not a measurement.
{"formula": "NbVCu2Ge4", "space_group": "P4mm", "property": "plasma frequency and Fermi velocity", "method": {"name": "r²SCAN", "program": "The DFT code and BoltzTraP2 26.3.1", "known_error": "In our tests on 28 metals, its plasma frequencies missed the measured ones by 13% in the median and were mostly too high, most of all in the magnets Fe and FeSn, at 1.7 and 2.6 times the measured."}, "notes": ["BoltzTraP2 interpolated the bands from 1512 irreducible k-points. The sums over the Fermi surface are at 300 K, without spin–orbit coupling. The plasma frequency is Drude's, unscreened. All electrons are taken to have one mean free path λ, which isn't calculated. Correlations that make electrons heavier are left out.", "These are the figures of the magnetic order that is given, and can change much with that order."], "caution": "Some of these results are doubtful; see the notes after them.", "structure": {"cell": {"a": 3.637, "c": 8.797}, "sites": [["Nb", "1a", 0, 0, 0], ["V", "1b", 0.5, 0.5, 0.4516], ["Cu", "2c", 0.5, 0, 0.7178], ["Ge", "1a", 0, 0, 0.5315], ["Ge", "1b", 0.5, 0.5, 0.9064], ["Ge", "2c", 0.5, 0, 0.233]], "relaxed_in": "r²SCAN", "starting_structure": "a calculated one from the Open Quantum Materials Database"}, "values": {"plasma_frequency_eV": 1.37, "rms_fermi_velocity_1e5_m_per_s": 2.18, "resistivity_times_mean_free_path_1e-16_ohm_m2": 65.3, "lowest_plasma_frequency_eV": 1.25, "highest_plasma_frequency_eV": 1.43, "resistivity_times_mean_free_path_along_best_axis_1e-16_ohm_m2": 59.5, "resistivity_times_mean_free_path_along_worst_axis_1e-16_ohm_m2": 80.8}, "ground_state": {"method": "r²SCAN", "program": "dft", "energy_above_hull_meV_per_atom": 36, "magnetic_order": "antiferromagnetic", "kind_of_order_is_decided_in_this_method": false}, "notes_on_the_results": {"notes": ["The plasma frequency is 1.43 eV in the ab plane and 1.25 along c, with a root mean square of 1.37. On their own k-mesh, these sums have 0.22 states per eV and atom at the Fermi level.", "The resistivity times λ is 59.5 × 10⁻¹⁶ Ω m² in the ab plane and 80.8 along c, with a harmonic mean of 65.3.", "In this method it has few carriers, whose number rests on a slight overlap of the bands, so these figures are only rough.", "The remaining notes are on the crystal's structure and ground state.", "The magnetic order is undecided, since the lowest states are too close to rank with confidence. DFT often gives a metal weak moments that the real one lacks, so this one's may not be real."]}, "run_times": {"this_property": ["r²SCAN single point with band energies, 13 runs (16 atoms, 392 k-points, spin-polarised): from 35 s (bands at 45 k-points) to 2.2 min (bands at 320 k-points) on 16 vCPUs (AMD EPYC), summing to 21 min.", "BoltzTraP2, band interpolation and Boltzmann transport, 5 runs (16 atoms): from 4 s (14 bands, 45 irreducible k-points) to 23 s (16 bands, 1,512 irreducible k-points) on 4 vCPUs (AMD EPYC), summing to 43 s.", "Together these used 5.7 vCPU-hours."]}}